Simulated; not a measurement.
{"formula": "HfO2", "space_group": "P2_1/c", "property": "point defect", "of": {"defect": "B on Hf's site"}, "method": {"name": "r²SCAN supercell at one k-point, searched from several starting structures in PBEsol, relaxed in VASP, given its energies by single points in our DFT code, corrected for its size, and set against HSE06's band edges, with VASP's changes of energy in a larger supercell of 144 atoms", "program": "VASP 6.6.1 for the supercells' structures, with our DFT code for their energies, our DFT code for the band edges and the permittivity, and pydefect 0.10.1 for the correction", "known_error": "This sort of defect wasn't checked systematically, but donors' levels deeper than 0.1 eV were 0.4 eV from measured ones on average, and anion vacancies' 0.6 eV, and localised holes were up to 0.8 eV too deep; formation energies were 0.5 eV off for Schottky and Frenkel pairs, nearly all in halides, and a like calculation of neutral oxygen vacancies was 0.8 eV off; those tests had no larger supercell. All those tests but the oxygen vacancies' had VASP's energies for the supercells, and not our DFT code's. The cells weren't relaxed again in our DFT code, which would usually change the energies only slightly. A capture's relaxation and emission peak are more sensitive to that."}, "notes": ["Charges from +3 to −1 were calculated, in a supercell of 72 atoms whose images lie 9.5 Å apart. There, at one mean-value k-point, away from Γ, VASP relaxed 59 defect structures with PBEsol, and then, with r²SCAN, the best at each charge that the defect held. A relaxation stops, often at its first step in the second functional, once it is predicted to gain under 4 meV more in the first or 8 meV in the second, and that gain is counted. One that runs out of steps may have up to 50 meV left. The size correction (after Kumagai and Oba) uses a static permittivity of 15 to 20 by axis.", "This B has no valence electron left to give once the defect's charge is −1, so at +3 the further holes are on the host's atoms. Only the nearest neighbours are listed, so longer bonds may be left out. HSE06 often makes so wide a gap too narrow, by a few tenths of an eV or, in the widest, by over 2 eV, so levels may lie further from one edge or both than is given, and one just inside the true gap may be missed. The edges' error also passes into the formation energies of charged states, and of those with a shallow or localised carrier.", "The remaining notes are on the crystal's structure and ground state.", "The gap in r²SCAN is typically 20 to 30% too narrow, by our tests."], "caution": "Some of these results are doubtful; see the notes after them.", "structure": {"cell": {"a": 5.115, "b": 5.181, "c": 5.296, "beta": 99.48}, "sites": [["Hf", "4e", 0.2238, 0.0419, 0.2918], ["O", "4e", 0.0519, 0.7424, 0.5216], ["O", "4e", 0.4302, 0.1667, 0.6556]], "relaxed_in": "r²SCAN", "starting_structure": "a measured one from the Crystallography Open Database"}, "values": {"host_band_gap_eV": 5.69, "stable_charges": [3, 0, -1], "transition_levels": [{"charges": "+3/0", "above_valence_band_eV": null, "below_conduction_band_eV": null}, {"charges": "0/-1", "above_valence_band_eV": 1.14, "below_conduction_band_eV": 4.55, "kind": "hole localised at the defect"}], "formation_energy_with_fermi_level_at_valence_band_top_eV": {"+3": 0.87, "+2": 1.77, "+1": 2.64, "0": 2.89, "-1": 4.02}, "formation_energy_with_fermi_level_in_mid_gap_eV": 1.18, "growth_for_these_energies": {"favours_the_defect": "most", "chemical_potentials_from_elements_at_0_K_eV": {"B": -4.81, "Hf": -9.21}, "in_equilibrium_with": ["O₂ gas at 1000 K and 1 bar", "solid HfB₂O₅ from the Materials Project"]}, "unpaired_electrons": {"+3": 0, "0": 1, "-1": 0}, "capture_of_a_carrier": {"charge_before": 0, "captures": "electron", "zero_phonon_line_eV": 4.55, "relaxation_energy_eV": 1.27, "mean_phonon_energy_meV": 59, "huang_rhys_factor": 21.5, "classical_barrier_to_nonradiative_capture_eV": 2.12, "emission_peak_if_radiative_eV": 3.28, "emission_width_at_300_K_eV": 0.71}}, "ground_state": {"method": "r²SCAN", "program": "our DFT code", "energy_above_hull_meV_per_atom": 0, "magnetic_order": "none"}, "notes_on_the_results": {"notes": ["Aligned by the mean electrostatic potential, HSE06's valence-band top lies 0.69 eV below r²SCAN's, and its conduction-band bottom 0.45 eV above r²SCAN's, whose gap is 4.55 eV with the supercell's settings. These values leave out spin–orbit coupling, which hardly changes the ground state's gap. Unless it is said below, a deep level stays put while those edges move, so its depth changes by that edge's shift.", "The formation energies and levels are from single points in our DFT code with r²SCAN, at the same k-point, on the structures that VASP relaxed: the perfect cell's and the defect's at charges of +3, +2, +1, 0 and −1, and also as the trapped hole distorts it. The elements' energies are our DFT code's too, as the chemical potentials are. The structures, the spins, the orbitals that decide which states count, the changes in the larger supercell and the relaxation that follows a capture are VASP's. So are r²SCAN's own gap and band edges above, and the energy by which the perfect crystal traps a carrier, which therefore compares only roughly with the energies here.", "With r²SCAN, VASP also relaxed the states that are stable or nearly so in a larger supercell, of 144 atoms whose images lie 12.4 Å apart, and corrected them likewise. That changed their energies by +0.11 eV at +3, +0.09 eV at +2, +0.10 eV at +1, +0.04 eV at 0 with the hole trapped and +0.05 eV at −1. The results include those changes, while the structures, the relaxation that follows a capture and any other state's energy are the first cell's. Counting from the valence-band top, the first cell alone gave (+3/0) unsettled at 0.70 eV; (0/−1) at 1.12 eV.", "The level (+3/0) isn't settled, since if the localised hole comes out too deep, it comes out too near the valence band. The crossing (+3/−1) doesn't depend on that, and lies 0.79 eV above the valence-band top. At the level (0/−1) the hole is localised on a pair of O that were 2.46 Å apart. Its energy is taken from the orbital that it empties, in the distorted cell with that orbital filled, since r²SCAN would spread it out, and moves with the valence-band top from r²SCAN to HSE06.", "At a charge of −1, it has 3 O at 1.37 to 1.41 Å, where Hf had 7 O at 2.04 to 2.25 Å (of which 4 O are now 3.16 to 3.34 Å away), and lies 1.3 Å off the site. At a charge of +3, it has 4 O at 1.40 to 1.92 Å, where Hf had 7 O at 2.04 to 2.25 Å (of which 3 O are now 2.70 to 3.31 Å away), and lies 1.3 Å off the site, and one O atom has moved 2.0 Å towards the defect's site, and two O have formed a bond of 1.45 Å. At a charge of 0 the defect has the localised hole. It is shared by two O, which close from 2.46 to 2.22 Å and hold 56% and 25% of its orbital.", "At a charge of +1 it or the atoms near it can rearrange, but the best such structure that was found misses being stable by 0.43 eV where it comes nearest: it has 3 O at 1.39 to 1.42 Å, where Hf had 7 O at 2.04 to 2.25 Å (of which 4 O are now 2.62 to 3.32 Å away), and lies 1.3 Å off the site, and one O atom has moved 1.2 Å off its site, and two O have formed a bond of 1.49 Å.", "At a charge of 0 the defect can capture an electron from the conduction-band bottom, which frees 4.55 eV. The atoms then move, by 2.9 amu^½ Å in mass-weighted distance, and give 1.27 eV to phonons, so the emission peaks at 3.28 eV. Of that relaxation, 0.30 eV is the correction for the cell's size, mostly for the ions' polarisation beyond it. The motion and its forces are only those within the cell. By the forces that set off that motion, the phonons' mean energy is 59 meV, and so the Huang–Rhys factor is 22. That makes the band 0.64 eV wide at half its height in the cold, and 0.71 eV at 300 K. The two states' parabolas cross 2.1 eV up, which is the classical barrier to capture without light. Any error in HSE06's gap passes into these energies. Stiff modes rule the phonons' mean energy, so the Huang–Rhys factor is a lower bound. In our tests in GaN, this method's emission peaks were 0.15 to 0.9 eV too low.", "By this method a hole also traps itself in the perfect crystal, by 0.40 eV, so no more than the rest of its depth binds it to the defect.", "These numbers aren't settled, and are only for information. Counted from the valence-band top, the runs put the level (+3/0) at 0.67 eV.", "O₂ is taken as no richer than at 1000 K and 1 bar, and all else is at 0 K. With the Fermi level less than 1.67 eV below the conduction-band bottom its energy is below zero, so it would form until it had pushed the Fermi level back.", "The functionals r²SCAN and HSE06 agree that this defect can turn positive (a donor level) or negative (an acceptor level), but not on its charges: in r²SCAN it is stable at a charge of +3, 0 and −1; in HSE06 at +3 and −1. A level counts here however deep it is, and needn't dope the crystal. Further charges may be stable in HSE06. No level has a value in two of them. These results aren't independent: the hybrid starts from r²SCAN's structures and spins and tries no other charge, and r²SCAN takes HSE06's band edges. The defect wasn't calculated in DD-RSH-CAM. The programs differ too, since r²SCAN's energies are our DFT code's and a hybrid's are VASP's, which can account for part of any disagreement. In r²SCAN, the two programs put this defect's levels up to 0.09 eV apart, or 1.5% of the gap."]}, "run_times": {"this_property": ["Our DFT code, r²SCAN single point, 8 runs: from 15 s (12 atoms, 72 k-points) to 2.2 min (72 atoms, 1 k-point, spin-polarised) on 4 vCPUs (Intel Xeon), summing to 7.9 min.", "Our DFT code, HSE06 single point with band energies (12 atoms, 40 k-points, bands at 5 k-points): 63 s on 16 vCPUs (Intel Xeon).", "Our DFT code, r²SCAN single point with band energies, 2 runs (12 atoms, 126 k-points): 9 s (bands at 16 k-points) and 15 s (bands at 4 k-points) on 4 vCPUs (Intel Xeon).", "Our DFT code, r²SCAN DFPT Γ-point phonons, permittivity and Born charges with their ground state (12 atoms, 72 k-points, further k-points of its own for the field's response): 29 s on 16 vCPUs (Intel Xeon).", "pydefect, finite-size charge corrections, 71 runs: 2 to 4 s each on 4 vCPUs (AMD EPYC), summing to 3.1 min.", "Its runs, timed or not, include those on the perfect crystal, and any on an element, but not those behind its hull of competing phases."]}}